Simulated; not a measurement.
{"formula": "Cu3Pd3S8", "space_group": "R-3m", "property": "Bader charges", "method": {"name": "r²SCAN, with Bader's analysis of the density", "program": "our DFT code", "known_error": "In our tests on over 100 crystals, our DFT code's and VASP's mean charges of an element differed by 0.01 e in the median, and by about 0.3 e at most, in perchlorates, where our DFT code's match a calculation with all the electrons."}, "notes": ["Sites are numbered by element in the order of the structure's list, and are given only where an element's atoms differ by 0.05 e or more.", "A Bader charge is not an oxidation state: in a salt it's usually smaller, and in an alloy it also counts how the atoms share the space.", "Our own script averages the atoms' charges, and gives any maximum of the density on a bond between two like atoms of a non-metal or metalloid to those atoms.", "Electrons between the atoms, as in an electride, count as an atom's unless the density has a maximum there.", "The remaining notes are on the crystal's structure and ground state.", "r²SCAN can give a metal moments that are too large, or that the real one lacks, and can choose the wrong order."], "caution": "The crystal's structure or ground state is in some doubt; see the notes after the results.", "values": {"mean_charges_e": {"Cu": 0.67, "Pd": 0.6, "S": -0.48}, "charges_of_unlike_sites_e": {"Cu1": 0.78, "Cu2": 0.62, "S1": -0.41, "S2": -0.5}, "mean_basin_volumes_Å3": {"Cu": 12.5, "Pd": 13.9, "S": 20.3}}, "structure": {"cell": {"a": 7.041, "c": 16.916}, "sites": [["Cu", "3a", 0, 0, 0], ["Cu", "6c", 0, 0, 0.381], ["Pd", "9d", 0.5, 0, 0.5], ["S", "6c", 0, 0, 0.2436], ["S", "18h", 0.1558, 0.8442, 0.0856]], "relaxed_in": "r²SCAN", "starting_structure": "a calculated one from the Alexandria database"}, "ground_state": {"method": "r²SCAN", "program": "our DFT code", "energy_above_hull_meV_per_atom": 54, "magnetic_order": "antiferromagnetic"}, "notes_on_the_results": {"notes": ["The remaining notes are on the crystal's structure and ground state.", "In its magnetic order, a distortion strains the crystal by up to 0.4% and shifts atoms by up to 0.02 Å, which is averaged out in the structure that is given."]}, "run_times": {"this_property": ["Our DFT code, r²SCAN single point with Bader charges (28 atoms, 256 k-points, spin-polarised): 3.1 min on 16 vCPUs (Intel Xeon)."]}}